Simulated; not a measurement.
{"material": "amorphous SiO₂/largely crystalline HfO₂ with an oxide layer of Sr, at 3.6×10¹⁴ cations/cm²", "family": "thinner and thicker dipole layers between amorphous silica and largely crystalline hafnia", "design": {"dopant": "Sr", "codopant": null, "share": 50, "cations": 4}, "added_cations_1e14_per_cm2": {"Sr": 3.63}, "method": "Learned potentials made this structure. NEP89 quenched the two films, and PET-MAD relaxed them, and then, with every mass set to 25 u, melted the middle of the stack at 5000 K, held it at 3200 K for 4.5 ps, cooled it to 1400 K in 9 ps and then to 100 K, and relaxed it. r²SCAN at 500 eV (PAW, Γ point, dipole correction) then relaxed it for up to 12 steps, towards 0.12 eV/Å. Atoms tagged 0 stayed where the potentials put them, and those tagged 2 moved as one body. The undoped stacks' and crystalline oxides' values were calculated beforehand in the DFT code, with the same PAW files. A threshold shift is the vacuum step of a blank, which is the same stack with a layer of HfO₂, less this stack's. The blank's layer has as many cations as this one. What HSE06 adds to the blank is taken from a blank with eight. No cell was tested for whether bonds still join the silica to the hafnia.", "check_against_measurements": "At this dose the method failed its check. With La, Al and Y, mean shifts from the blank were 0.165 V off, where predicting no shift gives 0.166, though the three came out in the measured order. From the stack with no layer, which wasn't the check's zero, they were 0.05 V off. The measured values were interpolated or scaled from other doses, and the other elements and quantities are unchecked at this one. Measured with Sr alone, in other stacks: the most negative of five caps of unknown dose (Kirsch et al., Applied Physics Letters, 2008), whose shifts were 0.25 to 0.6 V in size (Sivasubramani et al., VLSI Symposium 2007).", "limits": "There is no silicon channel, gate metal or fixed charge, and the layer was put at the interface by hand. The potentials have no explicit long-range electrostatics. PET-MAD's energies favour large dipoles more than r²SCAN's do, so it probably exaggerates differences between layers. The slab's free faces can set its gap. The melt's height is fixed by an assumed volume for each oxide, which the added thickness mostly repeats.", "note": "This is one small glass. Its step scatters from glass to glass by 0.6 to 1.2 V, depending on the layer, so only the mean of many is a prediction. A state's shares are as the DFT code divides it among the atoms, and another division would give other shares.", "zero_of_the_shifts": "The blank only adds HfO₂ to HfO₂, which should shift nothing, yet its vacuum step lies 0.21 ± 0.05 V from that of the stack with no layer, for an unknown cause. So the zero of these shifts is unsure by about that much, and those from the blank were mostly more negative than the measured ones.", "threshold_shift_of_all_cells_V": {"mean": -0.639, "standard_error": 0.076, "cells": 128, "mean_from_the_stack_with_no_layer": -0.425}, "r2SCAN": {"vacuum_step_hafnia_less_silica_eV": -0.601, "slab_gap_eV": 4.082, "highest_filled_state_shares": {"O": 0.93, "Si": 0.0, "Hf": 0.06, "Sr": 0.01}, "lowest_empty_state_shares": {"O": 0.41, "Si": 0.0, "Hf": 0.59, "Sr": 0.0}, "threshold_shift_V": -1.265, "largest_force_left_eV_per_angstrom": 0.073, "dopants": {"Sr": {"effective_coordination_number": 5.15, "oxygen_bond_angstrom": 2.525, "share_of_its_oxygens_on_Si": 0.57, "share_of_its_oxygens_on_Hf": 0.57}}, "Si_O_Si_bridges": 45, "oxygens_on_one_Si": 6, "O_O_bonds": 0}, "structure_from_the_learned_potentials": {"cell_angstrom": [10.5, 10.5, 28.0], "elements": "O Si O O Si Si O O O O O Si O Si O Si O O Si O O O O Si Si O Si O Si O Si O O O Si Si O O Si O O O Si O Si O Si Si Si O O O Si Si O O O Si O O O O O O O Si O O O O O O O O O Hf Hf O O O O O O O O Hf O O O O O O O Hf O O O O O O Hf Hf O O O O Hf O Hf Hf O O O Hf Hf O O O O Hf O O O Hf O Hf O O O Hf Hf Hf O Hf O Hf O Hf Hf Hf Hf O O Hf Sr O O O Sr O Sr Sr", "tags": "10000011001001100010110110111100101010111001000100110000111000100000101021221112222212211222121221111221111112211112122111212222222222111122111111111111", "positions_angstrom": [[8.384, 9.436, 9.718], [5.124, 1.172, 6.308], [5.323, 3.706, 8.646], [8.865, 1.651, 6.01], [7.66, 2.62, 6.529], [10.136, 1.412, 6.981], [5.758, 3.306, 17.072], [3.894, 0.425, 10.402], [8.237, 4.099, 6.277], [4.528, 6.225, 8.652], [10.33, 10.014, 12.677], [8.641, 9.618, 8.137], [7.549, 8.554, 5.286], [4.666, 1.45, 11.342], [3.721, 2.754, 11.698], [0.167, 6.698, 8.672], [8.772, 8.165, 7.435], [3.753, 8.69, 9.113], [2.902, 10.001, 9.523], [9.89, 0.076, 7.859], [9.846, 3.512, 10.477], [5.071, 0.81, 12.793], [0.75, 8.021, 7.875], [9.628, 6.905, 11.611], [10.326, 8.835, 13.819], [2.434, 0.303, 8.171], [7.337, 8.676, 10.706], [8.158, 7.53, 11.506], [2.552, 3.513, 10.831], [3.339, 4.651, 10.07], [5.025, 7.752, 8.696], [9.002, 6.321, 5.467], [5.962, 1.899, 10.43], [10.246, 2.674, 8.009], [0.886, 0.221, 11.584], [6.013, 2.256, 8.842], [1.908, 0.977, 12.54], [3.163, 4.462, 7.248], [0.15, 2.407, 9.611], [10.145, 3.182, 13.325], [6.772, 9.697, 11.806], [3.552, 1.296, 5.927], [1.809, 5.321, 6.946], [1.067, 8.854, 14.886], [9.44, 5.14, 6.495], [1.423, 5.681, 8.499], [2.34, 0.419, 6.562], [10.295, 3.976, 11.967], [8.935, 7.883, 5.827], [7.305, 10.165, 7.413], [1.671, 9.672, 10.55], [9.496, 5.378, 12.119], [4.047, 4.688, 8.64], [1.264, 8.144, 6.326], [5.156, 1.198, 7.945], [0.493, 4.634, 6.226], [6.174, 7.986, 9.822], [6.335, 10.29, 13.264], [10.444, 1.054, 10.498], [9.471, 5.82, 7.973], [0.996, 1.225, 6.156], [10.416, 8.448, 5.423], [1.466, 4.204, 11.832], [2.024, 6.709, 6.08], [6.22, 2.295, 5.817], [6.49, 9.203, 6.365], [7.465, 2.416, 8.134], [5.609, 8.139, 7.22], [10.385, 7.047, 10.205], [2.268, 9.375, 6.039], [1.768, 2.644, 9.727], [5.518, 10.246, 5.63], [4.358, 5.069, 22.664], [8.48, 2.783, 16.755], [6.842, 10.318, 20.897], [8.317, 3.318, 22.283], [9.09, 6.95, 18.54], [5.021, 8.516, 18.964], [10.404, 6.896, 16.958], [1.593, 3.315, 20.898], [4.36, 8.567, 22.661], [6.84, 3.319, 20.901], [9.565, 3.327, 20.696], [4.361, 1.568, 22.661], [3.198, 1.715, 18.427], [5.728, 5.069, 21.191], [4.318, 10.32, 20.704], [3.115, 4.703, 18.099], [8.233, 5.09, 18.239], [1.593, 6.815, 20.9], [1.918, 1.563, 22.711], [9.612, 1.57, 22.65], [7.418, 4.989, 15.07], [0.479, 5.066, 21.183], [8.154, 10.491, 16.814], [7.172, 8.57, 22.712], [1.917, 5.063, 22.713], [0.234, 1.528, 19.079], [1.994, 1.516, 15.494], [5.6, 1.519, 19.042], [1.538, 1.412, 17.388], [0.482, 8.564, 21.18], [4.314, 6.82, 20.705], [5.491, 5.098, 19.106], [8.203, 8.672, 18.929], [1.337, 5.124, 15.372], [6.947, 1.603, 17.386], [5.635, 10.455, 16.872], [7.225, 9.042, 15.801], [0.483, 1.564, 21.18], [7.173, 1.567, 22.711], [0.161, 5.127, 19.025], [5.747, 9.146, 14.28], [9.29, 10.309, 18.636], [4.454, 3.342, 18.617], [1.918, 8.566, 22.711], [0.151, 10.417, 17.04], [6.842, 6.818, 20.901], [1.595, 10.316, 20.895], [1.367, 5.294, 17.29], [7.672, 7.318, 16.738], [2.744, 9.893, 17.312], [9.611, 5.071, 22.657], [9.47, 3.308, 18.497], [9.613, 8.567, 22.652], [8.318, 6.816, 22.284], [4.313, 3.324, 20.706], [9.565, 6.819, 20.696], [7.171, 5.068, 22.714], [3.063, 3.314, 22.29], [8.319, 10.317, 22.281], [5.73, 1.568, 21.19], [9.568, 10.319, 20.696], [3.065, 10.314, 22.287], [0.277, 8.617, 18.95], [6.74, 5.254, 16.769], [0.627, 3.277, 17.259], [4.251, 6.67, 18.46], [3.065, 6.814, 22.29], [5.731, 8.569, 21.189], [4.386, 10.348, 18.437], [5.128, 6.435, 16.769], [8.2, 1.574, 18.948], [1.146, 8.596, 17.07], [2.112, 3.307, 14.064], [7.408, 0.528, 14.171], [8.931, 8.725, 14.635], [2.436, 7.14, 17.662], [9.517, 5.837, 14.764], [10.462, 7.49, 12.883], [9.454, 1.451, 14.887], [3.163, 10.234, 14.44]]}, "structure_after_r2SCAN": {"cell_angstrom": [10.5, 10.5, 28.0], "elements": "O Si O O Si Si O O O O O Si O Si O Si O O Si O O O O Si Si O Si O Si O Si O O O Si Si O O Si O O O Si O Si O Si Si Si O O O Si Si O O O Si O O O O O O O Si O O O O O O O O O Hf Hf O O O O O O O O Hf O O O O O O O Hf O O O O O O Hf Hf O O O O Hf O Hf Hf O O O Hf Hf O O O O Hf O O O Hf O Hf O O O Hf Hf Hf O Hf O Hf O Hf Hf Hf Hf O O Hf Sr O O O Sr O Sr Sr", "tags": "10000011001001100010110110111100101010111001000100110000111000100000101021221112222212211222121221111221111112211112122111212222222222111122111111111111", "positions_angstrom": [[8.395, 9.434, 9.71], [5.124, 1.172, 6.308], [5.323, 3.706, 8.646], [8.865, 1.651, 6.01], [7.66, 2.62, 6.529], [10.136, 1.412, 6.981], [5.528, 3.345, 16.744], [3.858, 0.452, 10.36], [8.237, 4.099, 6.277], [4.528, 6.225, 8.652], [10.241, 9.971, 12.534], [8.641, 9.618, 8.137], [7.549, 8.554, 5.286], [4.608, 1.482, 11.302], [3.665, 2.774, 11.665], [0.167, 6.698, 8.672], [8.772, 8.165, 7.435], [3.753, 8.69, 9.113], [2.889, 9.99, 9.511], [9.89, 0.076, 7.859], [9.801, 3.481, 10.447], [4.977, 0.82, 12.741], [0.75, 8.021, 7.875], [9.568, 6.896, 11.566], [10.234, 8.819, 13.702], [2.434, 0.303, 8.171], [7.322, 8.695, 10.676], [8.112, 7.554, 11.503], [2.507, 3.538, 10.801], [3.314, 4.667, 10.052], [5.025, 7.752, 8.696], [9.002, 6.321, 5.467], [5.936, 1.911, 10.427], [10.246, 2.674, 8.009], [0.842, 0.191, 11.51], [6.013, 2.256, 8.842], [1.838, 0.969, 12.461], [3.163, 4.462, 7.248], [0.134, 2.397, 9.595], [10.094, 3.219, 13.283], [6.724, 9.771, 11.693], [3.552, 1.296, 5.927], [1.809, 5.321, 6.946], [0.985, 8.905, 14.73], [9.44, 5.14, 6.495], [1.423, 5.681, 8.499], [2.34, 0.419, 6.562], [10.245, 3.985, 11.919], [8.935, 7.883, 5.827], [7.305, 10.165, 7.413], [1.648, 9.634, 10.506], [9.398, 5.365, 12.021], [4.047, 4.688, 8.64], [1.264, 8.144, 6.326], [5.156, 1.198, 7.945], [0.493, 4.634, 6.226], [6.18, 7.979, 9.799], [6.237, 10.303, 13.148], [10.415, 1.022, 10.419], [9.471, 5.82, 7.973], [0.996, 1.225, 6.156], [10.416, 8.448, 5.423], [1.405, 4.242, 11.771], [2.024, 6.709, 6.08], [6.22, 2.295, 5.817], [6.49, 9.203, 6.365], [7.465, 2.416, 8.134], [5.609, 8.139, 7.22], [10.351, 7.068, 10.183], [2.268, 9.375, 6.039], [1.744, 2.655, 9.7], [5.518, 10.246, 5.63], [4.125, 5.12, 22.375], [8.302, 2.816, 16.435], [6.61, 10.369, 20.607], [8.085, 3.369, 21.994], [8.877, 6.969, 18.258], [4.846, 8.57, 18.683], [10.219, 6.947, 16.701], [1.36, 3.366, 20.608], [4.127, 8.618, 22.371], [6.607, 3.37, 20.612], [9.332, 3.378, 20.407], [4.128, 1.619, 22.372], [3.014, 1.768, 18.188], [5.495, 5.12, 20.902], [4.085, 10.371, 20.414], [2.94, 4.747, 17.811], [8.028, 5.096, 17.912], [1.36, 6.866, 20.61], [1.685, 1.614, 22.422], [9.38, 1.621, 22.36], [7.109, 5.035, 14.757], [0.246, 5.116, 20.893], [7.953, 10.516, 16.592], [6.939, 8.62, 22.423], [1.684, 5.114, 22.423], [0.017, 1.572, 18.806], [1.882, 1.563, 15.309], [5.421, 1.576, 18.737], [1.352, 1.45, 17.175], [0.249, 8.615, 20.891], [4.081, 6.871, 20.416], [5.306, 5.148, 18.8], [7.996, 8.706, 18.612], [1.187, 5.204, 15.155], [6.755, 1.655, 17.056], [5.408, 10.51, 16.562], [7.077, 9.035, 15.613], [0.25, 1.615, 20.89], [6.94, 1.618, 22.422], [-0.069, 5.177, 18.748], [5.657, 9.094, 14.077], [9.08, 10.356, 18.364], [4.269, 3.389, 18.333], [1.685, 8.617, 22.422], [-0.042, 10.47, 16.771], [6.609, 6.869, 20.612], [1.362, 10.367, 20.605], [1.183, 5.352, 17.064], [7.505, 7.282, 16.487], [2.55, 9.942, 17.103], [9.378, 5.122, 22.368], [9.259, 3.349, 18.2], [9.38, 8.618, 22.363], [8.086, 6.867, 21.995], [4.08, 3.374, 20.417], [9.332, 6.87, 20.406], [6.938, 5.119, 22.425], [2.83, 3.365, 22.001], [8.086, 10.368, 21.992], [5.497, 1.618, 20.9], [9.336, 10.37, 20.406], [2.832, 10.365, 21.998], [0.058, 8.679, 18.697], [6.491, 5.299, 16.474], [0.441, 3.317, 16.998], [4.066, 6.729, 18.183], [2.832, 6.865, 22.001], [5.498, 8.62, 20.9], [4.208, 10.407, 18.175], [4.908, 6.531, 16.468], [7.987, 1.646, 18.64], [0.962, 8.637, 16.861], [2.147, 3.42, 14.01], [7.276, 0.541, 14.083], [8.827, 8.752, 14.488], [2.235, 7.186, 17.461], [9.303, 5.739, 14.614], [10.413, 7.442, 12.834], [9.407, 1.399, 14.7], [3.109, 10.255, 14.379]]}, "run_times": ["melt and quench of 2 cells with the learned potential PET-MAD, 64 runs (152 atoms): 2,214 to 6,472 s each on 4 vCPUs (AMD EPYC, Intel Xeon).", "r²SCAN relaxation, 128 runs (152 atoms): 79 to 532 s each on 16 vCPUs (AMD EPYC, Intel Xeon).", "HSE06 single point, 4 runs (152 atoms): 392 to 471 s each on 16 vCPUs (AMD EPYC)."]}